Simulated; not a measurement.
{"formula": "Ba2TiSe4", "space_group": "I4/mmm", "property": "band gap", "method": {"name": "HSE06, without phonons or spin–orbit coupling, but for the values that name the coupling", "program": "dft", "known_error": "In our tests on 27 semiconductors to which it gave under 1 eV, HSE06 missed the measured gap by 0.2 eV on average."}, "notes": ["The change that spin–orbit coupling makes to the gap is from HSE06 made self-consistent with it.", "Coordinates of k are in the reciprocal axes of the conventional cell."], "caution": "The crystal's structure or ground state is in some doubt; see the notes after the results.", "structure": {"cell": {"a": 4.951, "c": 16.353}, "sites": [["Ba", "4e", 0, 0, 0.3575], ["Ti", "2a", 0, 0, 0], ["Se", "4c", 0, 0.5, 0], ["Se", "4e", 0, 0, 0.1613]], "relaxed_in": "r²SCAN+rVV10", "starting_structure": "a calculated one from the Alexandria database"}, "values": {"band_gap_eV": 0.16, "gap_type": "indirect", "valence_top_at": "zone-boundary point k = (0.5, 0.5, 0)", "conduction_bottom_at": "Γ", "least_direct_gap_eV": 0.47, "least_direct_gap_at": "Γ", "band_gap_with_spin_orbit_eV": 0.16, "least_direct_gap_with_spin_orbit_eV": 0.33}, "ground_state": {"method": "r²SCAN+rVV10", "program": "dft", "energy_above_hull_meV_per_atom": 44, "band_gap_eV": 0.0, "magnetic_order": "none"}, "notes_on_the_results": {"notes": ["The remaining notes are on the crystal's structure and ground state.", "The crystal lies 44 meV per atom above another structure of this formula, one from Alexandria in space group P2_1/m.", "The ground state's bands, in r²SCAN+rVV10, touch or overlap only slightly, and that functional can close a real gap."]}, "run_times": {"this_property": ["HSE06 single point with band energies, 2 runs (7 atoms, 72 k-points): 12 s (bands at 3 k-points) and 15 s (bands at 2 k-points) on 16 vCPUs (AMD EPYC).", "HSE06 single point (7 atoms, 72 k-points): 13 s on 16 vCPUs (AMD EPYC).", "r²SCAN+SOC single point with band energies (7 atoms, 147 k-points, with a search for the band edges over many further k-points): 20 s on 16 vCPUs (Intel Xeon).", "HSE06+SOC single point (7 atoms, 72 k-points): 69 s on 16 vCPUs (AMD EPYC).", "HSE06+SOC single point with band energies, 2 runs (7 atoms, 72 k-points, bands at 3 k-points): 1.7 to 3.1 min each on 16 vCPUs.", "r²SCAN single point, 3 runs (7 atoms): from 9 s (75 k-points) to 20 s (512 k-points) on 4 vCPUs (Intel Xeon), summing to 41 s.", "r²SCAN single point with band energies, 3 runs (7 atoms, 243 k-points): from 6 s (bands at 10 k-points) to 18 s (bands at 127 k-points) on 4 vCPUs, summing to 38 s.", "r²SCAN single point with band energies (7 atoms, 243 k-points, bands at 349 k-points): 7 s on 16 vCPUs (AMD EPYC).", "Together these used 2.0 vCPU-hours."]}}